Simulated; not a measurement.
{"formula": "BaCaGa4O8", "space_group": "Imm2", "property": "point defect", "of": {"defect": "La on Ba's site"}, "method": {"name": "DD-RSH-CAM supercell at one k-point, with the atoms held where r²SCAN left them after a search in PBEsol, and corrected for its size", "program": "VASP 6.6.1, with our DFT code for the band gap and the permittivities, and pydefect 0.10.1 for the correction", "known_error": "Seventeen donors' levels were 0.19 eV from measured ones on average, but the six deeper than 0.1 eV were 0.4 off and the worst 1.7."}, "notes": ["Charges from +1 to −1 were calculated, in a supercell of 56 atoms whose images lie 9.7 Å apart. There, at one mean-value k-point, away from Γ, VASP relaxed eleven defect structures with PBEsol, and then, with r²SCAN, the best at each charge that the defect held. A relaxation stops, often at its first step in the second functional, once it is predicted to gain under 4 meV more in the first or 8 meV in the second, and that gain is counted. One that runs out of steps may have up to 50 meV left. The size correction (after Kumagai and Oba) uses a static permittivity of 10.9 to 11.9 by axis.", "VASP then ran DD-RSH-CAM on three of the defect's structures and on the perfect cell, with the atoms held. Those are the states that were stable in r²SCAN or might become so, with any other spin that lay lowest in PBEsol but that neither of the two could hold, and the hybrid hasn't tested any other charge. The valence-band top is the perfect cell's highest level, moved by r²SCAN's step from its k-point to the true top, and the gap of 6.8 eV is DD-RSH-CAM's by our DFT code. DD-RSH-CAM's share of exact exchange falls from 100% at short range to 30% at long range, which is the inverse of the crystal's electronic permittivity, and is half way between at 0.3 Å.", "This La has its usual valence at a charge of +1, so at −1 the last electrons may be trapped on the host's atoms beside it. Only the nearest neighbours are listed, so longer bonds may be left out.", "In our tests on nine oxides of Zn, Cd or main-group metals, DD-RSH-CAM's gap was always wider than the measured one, by 0.7 eV on average. So this gap may be too wide, and levels may lie nearer one edge or both than is given.", "The remaining notes are on the crystal's structure and ground state.", "The gap in r²SCAN is typically 20 to 30% too narrow, by our tests."], "caution": "Some of these results are doubtful; see the notes after them.", "values": {"host_band_gap_eV": 6.77, "stable_charges": null, "transition_levels": [{"charges": "+1/-1", "above_valence_band_eV": null, "below_conduction_band_eV": null}]}, "structure": {"cell": {"a": 8.235, "b": 9.185, "c": 5.159}, "sites": [["Ba", "2a", 0, 0, 0], ["Ca", "2b", 0, 0.5, 0.4207], ["Ga", "8e", 0.2084, 0.3325, 0.9495], ["O", "4c", 0.1925, 0, 0.5633], ["O", "4d", 0, 0.3262, 0.0786], ["O", "8e", 0.2047, 0.3345, 0.5918]], "relaxed_in": "r²SCAN", "starting_structure": "a measured one from the Crystallography Open Database"}, "ground_state": {"method": "r²SCAN", "program": "our DFT code", "energy_above_hull_meV_per_atom": 0, "magnetic_order": "none"}, "notes_on_the_results": {"notes": ["The study in r²SCAN has these doubts. At a charge of 0 the electron settles on La, whose empty 4f levels r²SCAN puts too low, so that charge's energy and levels aren't settled. The hybrid ran only on its structures, so a level beside a charge of 0 isn't settled here either.", "As the Fermi level rises through the gap, the defect's charge seems to go from +1 to −1. (+1/−1) isn't settled: at a charge of 0, the study in r²SCAN, with self-interaction taken out, traps its electron, and the hybrid binds it less than that study does, and by under 0.6 eV if at all, on a structure from that study. Whatever that state's energy, the charges +1 and −1 cross 6.73 eV above the valence-band top and 0.04 eV below the conduction-band bottom, so the donor level is at least that deep. The charge of −1 may not be stable at all, since the state at a charge of 0 may lie lower.", "Counting from the valence-band top, the study from r²SCAN's energies, in HSE06's gap of 4.9 eV, has (+1/0) at 4.17 eV. That puts (+1/0) 0.76 eV below HSE06's conduction-band bottom. That study's energy at a charge of 0 isn't plain r²SCAN's, whose self-interaction tends to spread a carrier. The trapped electron's energy is taken from its orbital, as calculated in the same structure without that carrier. Not all of that study's levels are settled.", "At a charge of +1, it has 10 O at 2.56 to 3.30 Å, where Ba had 10 O at 2.75 to 3.31 Å. At a charge of −1, it has 9 O at 2.15 to 3.17 Å, where Ba had 10 O at 2.75 to 3.31 Å (of which 1 O is now 3.59 Å away), and one O atom has moved 0.7 Å towards the defect's site.", "At a charge of −1, DD-RSH-CAM leaves a force of 0.9 eV/Å, net of any in the perfect cell, on an atom, so that state might gain up to some tenths of an eV by relaxing. With self-interaction taken out, the study in r²SCAN traps an electron 0.76 eV from the conduction-band bottom, at a charge of 0. Methods can differ by half an eV or more on such a carrier, even on one structure.", "Where La has a partly filled d or f shell, its levels are less sure, since its structures and spins come from semilocal functionals, and a hybrid too can misplace such a shell. At a charge of −1 the extra electrons spread widely from each of the search's usual starting structures that settled in PBEsol, whose conduction band lies too low. So four distorted starting structures were relaxed again at a k-point where that band lies 0.85 eV higher. The lowest structure that kept those electrons localised was relaxed in r²SCAN at the usual k-point, and kept them there too.", "These further numbers aren't settled. A state at a charge of 0 isn't counted, since a carrier is bound less than in r²SCAN with its self-interaction taken out. If it is counted, then by DD-RSH-CAM's own states, at +1, 0 and −1, (+1/0) lies 0.20 eV inside the conduction band.", "No starting structure put a second electron into the first one's distortion, so a state with two may lie lower than any here, which would deepen its level or add one."]}, "run_times": {"this_property": ["Our DFT code, r²SCAN DFPT permittivity and Born charges with their ground state (14 atoms, 45 k-points, further k-points of its own for the field's response): 12 s on 16 vCPUs (AMD EPYC).", "Our DFT code, RPA@r²SCAN dielectric matrix at one q-point with its ground state (14 atoms, 3 k-points, 814 empty bands, 150 eV screening cutoff): 18 s on 16 vCPUs (Intel Xeon).", "Our DFT code, DD-RSH-CAM single point (14 atoms, 32 k-points): 47 s on 16 vCPUs (Intel Xeon).", "Our DFT code, DD-RSH-CAM's screened stand-in single point with band energies (14 atoms, 32 k-points, bands at 1 k-point): 72 s on 16 vCPUs (Intel Xeon).", "Our DFT code, r²SCAN single point (14 atoms, 45 k-points): 12 s on 4 vCPUs (Intel Xeon).", "Our DFT code, HSE06 single point with band energies (14 atoms, 32 k-points, bands at 1 k-point): 92 s on 16 vCPUs (Intel Xeon).", "Our DFT code, r²SCAN single point with band energies (14 atoms, 144 k-points, bands at 4 k-points): 12 s on 4 vCPUs (AMD EPYC).", "Our DFT code, r²SCAN DFPT Γ-point phonons, permittivity and Born charges with their ground state (14 atoms, 45 k-points, further k-points of its own for the field's response): 32 s on 16 vCPUs (AMD EPYC).", "pydefect, finite-size charge corrections, 16 runs: 2 to 4 s each on 4 vCPUs (AMD EPYC), summing to 42 s.", "Its runs, timed or not, include those on the perfect crystal, and the semilocal search for the defect's structures."]}}